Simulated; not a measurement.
{"formula": "Ti2Ni3Cu2", "space_group": "C2/m", "property": "plasma frequency and Fermi velocity", "method": {"name": "r²SCAN", "program": "The DFT code and BoltzTraP2 26.3.1", "known_error": "In our tests on 28 metals, its plasma frequencies missed the measured ones by 13% in the median and were mostly too high, most of all in the magnets Fe and FeSn, at 1.7 and 2.6 times the measured."}, "notes": ["BoltzTraP2 interpolated the bands from 684 irreducible k-points. The sums over the Fermi surface are at 300 K, without spin–orbit coupling. The plasma frequency is Drude's, unscreened. All electrons are taken to have one mean free path λ, which isn't calculated. Correlations that make electrons heavier are left out."], "values": {"plasma_frequency_eV": 3.33, "rms_fermi_velocity_1e5_m_per_s": 3.45, "resistivity_times_mean_free_path_1e-16_ohm_m2": 16.2, "lowest_plasma_frequency_eV": 2.72, "highest_plasma_frequency_eV": 3.75, "resistivity_times_mean_free_path_along_best_axis_1e-16_ohm_m2": 12.4, "resistivity_times_mean_free_path_along_worst_axis_1e-16_ohm_m2": 23.5}, "structure": {"cell": {"a": 8.216, "b": 3.551, "c": 5.853, "beta": 96.76}, "sites": [["Ti", "4i", 0.4214, 0, 0.2587], ["Ni", "2a", 0, 0, 0], ["Ni", "4i", 0.2878, 0, 0.8595], ["Cu", "4i", 0.1423, 0, 0.4269]], "relaxed_in": "r²SCAN", "starting_structure": "a calculated one from the Alexandria database"}, "ground_state": {"method": "r²SCAN", "program": "dft", "energy_above_hull_meV_per_atom": 19, "magnetic_order": "none"}, "notes_on_the_results": {"notes": ["The plasma frequency is 3.75 eV along b, 3.43 at 24° from the normal to the ab plane and 2.72 at 9° from [10−1], with a root mean square of 3.33. On their own k-mesh, these sums have 0.43 states per eV and atom at the Fermi level.", "The resistivity times λ is 12.4 × 10⁻¹⁶ Ω m² along b, 16.3 at 25° from the normal to the ab plane and 23.5 at 8° from [10−1], with a harmonic mean of 16.2."]}, "run_times": {"this_property": ["r²SCAN single point with band energies, 3 runs (7 atoms, 576 k-points): from 14 s (bands at 239 k-points) to 15 s (bands at 684 k-points) on 16 vCPUs (AMD EPYC), summing to 43 s.", "BoltzTraP2, band interpolation and Boltzmann transport, 2 runs (7 atoms, 4 bands): 3 s (239 irreducible k-points) and 6 s (684 irreducible k-points) on 4 vCPUs (AMD EPYC).", "Together these used 12 vCPU-minutes."]}}